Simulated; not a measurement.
{"material": "amorphous SiO₂/largely crystalline HfO₂ with an oxide layer of 50% P and 50% Tc", "family": "dipole layers between amorphous silica and largely crystalline hafnia", "design": {"dopant": "P", "codopant": "Tc", "share": 50}, "added_cations_1e14_per_cm2": {"P": 3.63, "Tc": 3.63}, "method": "Learned potentials made this structure. NEP89 quenched the two films, and PET-MAD relaxed them, and then, with every mass set to 25 u, melted the middle of the stack at 5000 K, held it at 3200 K for 4.5 ps, cooled it to 1400 K in 9 ps and then to 100 K, and relaxed it. r²SCAN at 500 eV (PAW, Γ point, dipole correction) then relaxed it for up to 12 steps, towards 0.12 eV/Å. Atoms tagged 0 stayed where the potentials put them, and those tagged 2 moved as one body. The undoped stacks' and crystalline oxides' values were calculated beforehand in the DFT code, with the same PAW files. A threshold shift is the vacuum step of a blank, which is the same stack with a layer of HfO₂, less this stack's. In trials with P alone, no chain of bonds joined the silica to the hafnia in 3 of 16 cells. The shift of such a cell is that of two separate faces with the oxide between them, and not of a bonded gate stack. In trials with Tc alone, no chain of bonds joined the silica to the hafnia in 8 of 11 cells. The shift of such a cell is that of two separate faces with the oxide between them, and not of a bonded gate stack.", "check_against_measurements": "This method missed its check: for six elements, differences between mean shifts were 0.32 V off, where 0.25 was allowed and predicting no change gives 0.44. That supports a large change's direction, and not its size. The other quantities are unchecked. No measured shift was compared for P. No measured shift was compared for Tc.", "limits": "There is no silicon channel, gate metal or fixed charge, and the layer was put at the interface by hand. The potentials have no explicit long-range electrostatics. PET-MAD's energies favour large dipoles more than r²SCAN's do, so it probably exaggerates differences between layers. The slab's free faces can set its gap. The melt's height is fixed by an assumed volume for each oxide, which the added thickness mostly repeats.", "note": "This is one small glass. Its step scatters from glass to glass by 0.6 to 1.2 V, depending on the layer, so only the mean of many is a prediction. A state's shares are as the DFT code divides it among the atoms, and another division would give other shares.", "zero_of_the_shifts": "The blank only adds HfO₂ to HfO₂, which should shift nothing, yet its vacuum step lies 0.26 ± 0.05 V from that of the stack with no layer, for an unknown cause. So the zero of these shifts is unsure by about that much, and those from the blank were mostly more negative than the measured ones.", "r2SCAN": {"vacuum_step_hafnia_less_silica_eV": -0.388, "slab_gap_eV": 0.977, "highest_filled_state_shares": {"O": 0.96, "Si": 0.0, "Hf": 0.04, "P": 0.0, "Tc": 0.0}, "lowest_empty_state_shares": {"O": 0.5, "Si": 0.0, "Hf": 0.01, "P": 0.01, "Tc": 0.49}, "threshold_shift_V": -1.137, "largest_force_left_eV_per_angstrom": 0.643, "dopants": {"P": {"effective_coordination_number": 3.88, "oxygen_bond_angstrom": 1.537, "share_of_its_oxygens_on_Si": 0.06, "share_of_its_oxygens_on_Hf": 0.75}, "Tc": {"effective_coordination_number": 3.81, "oxygen_bond_angstrom": 1.712, "share_of_its_oxygens_on_Si": 0.0, "share_of_its_oxygens_on_Hf": 0.38}}, "Si_O_Si_bridges": 47, "oxygens_on_one_Si": 2, "O_O_bonds": 0}, "structure_from_the_learned_potentials": {"cell_angstrom": [10.5, 10.5, 31.0], "elements": "O Si Si O O O Si O O O O Si O Si Si O Si Si O O O Si Si O O O O O O O O O Si O O O Si Si O O O Si O O O O Si O Si O Si O O O O Si O O Si Si O O Si Si O O Si O Si O O O Hf O O Hf O O Hf O O O Hf Hf Hf O O Hf O O Hf O O Hf O O O Hf O O O O O O Hf Hf O O O O O O O O O O O Hf Hf O O O O O O Hf Hf O O Hf O O Hf Hf Hf O O O O Hf O Hf Hf Hf O O P O P O O O O O O Tc Tc O O O O O P O P O Tc Tc O O O O O O O O", "tags": "11011110011110101111101110110111100101000000001100000110011111001001000012212211222112212211122211111112211121121222122111212212221122222111122111111111111111111111111111111111", "positions_angstrom": [[1.518, 2.518, 9.429], [1.836, 8.121, 9.179], [0.545, 3.571, 8.655], [0.376, 2.353, 11.911], [10.31, 4.393, 9.832], [8.242, 2.608, 11.705], [5.055, 2.352, 11.601], [4.433, 6.752, 5.068], [5.133, 9.379, 5.564], [8.414, 9.592, 10.347], [4.861, 5.499, 9.308], [9.588, 5.594, 10.623], [9.094, 0.362, 12.613], [8.955, 9.348, 6.704], [5.614, 10.036, 11.851], [5.259, 4.156, 5.124], [0.355, 7.875, 11.653], [8.45, 9.526, 11.965], [1.69, 8.551, 12.309], [5.056, 1.973, 9.989], [8.37, 5.158, 11.628], [8.358, 6.497, 7.958], [2.708, 9.528, 11.464], [5.924, 3.697, 11.9], [3.59, 2.552, 12.325], [4.256, 7.725, 7.505], [8.925, 6.548, 9.476], [0.218, 6.267, 11.577], [6.817, 6.023, 7.882], [5.751, 1.083, 12.331], [9.487, 8.357, 12.363], [6.908, 9.255, 12.453], [5.884, 0.741, 9.213], [9.848, 2.943, 7.68], [9.446, 10.3, 7.918], [4.118, 9.546, 12.277], [4.066, 5.213, 5.502], [0.955, 1.563, 10.626], [5.896, 3.523, 7.534], [5.955, 1.586, 5.609], [10.474, 4.151, 5.391], [6.244, 3.152, 5.988], [1.408, 8.662, 7.741], [2.59, 8.597, 5.501], [10.284, 9.016, 5.779], [8.441, 7.936, 7.278], [7.411, 3.91, 11.259], [10.088, 0.985, 10.003], [6.064, 0.06, 6.222], [7.864, 3.404, 5.802], [1.165, 8.214, 6.208], [2.559, 4.74, 5.054], [1.379, 4.453, 7.557], [7.47, 1.135, 9.103], [2.023, 0.474, 11.161], [1.242, 4.994, 6.006], [0.971, 6.608, 6.037], [2.461, 6.617, 9.045], [9.436, 1.957, 12.569], [8.839, 0.271, 9.323], [5.677, 9.99, 10.227], [7.143, 4.077, 9.671], [9.262, 3.897, 6.466], [3.867, 6.323, 8.295], [2.985, 8.944, 9.972], [5.434, 0.229, 7.722], [4.122, 8.143, 5.907], [0.495, 8.282, 10.075], [6.134, 4.733, 8.595], [9.126, 5.378, 7.108], [7.634, 10.082, 6.065], [3.843, 5.244, 7.101], [5.643, 0.132, 21.754], [5.569, 7.686, 24.129], [5.567, 10.409, 23.936], [0.271, 1.388, 15.356], [9.068, 7.685, 24.128], [7.32, 5.2, 25.89], [9.35, 0.102, 18.507], [8.307, 1.753, 19.426], [9.071, 10.409, 23.936], [0.318, 2.759, 25.94], [9.068, 3.907, 25.517], [1.31, 4.747, 21.884], [3.545, 5.248, 19.614], [3.817, 5.2, 25.891], [9.066, 2.435, 24.128], [2.269, 8.24, 21.785], [3.817, 8.008, 25.942], [7.318, 2.758, 25.946], [5.543, 7.461, 21.417], [1.862, 7.702, 19.972], [2.816, 8.946, 16.658], [9.07, 9.156, 25.519], [0.319, 8.008, 25.942], [0.319, 10.45, 25.893], [4.596, 7.047, 15.11], [5.084, 3.169, 21.734], [7.301, 6.739, 22.289], [2.011, 6.69, 15.201], [7.373, 1.161, 22.342], [1.932, 10.238, 21.095], [0.275, 2.831, 18.997], [0.317, 5.2, 25.891], [2.069, 3.906, 25.517], [6.706, 2.945, 19.21], [7.204, 3.449, 21.218], [3.361, 6.094, 17.508], [7.318, 10.449, 25.893], [10.055, 0.535, 20.376], [9.28, 6.088, 20.2], [9.07, 5.16, 23.933], [7.57, 9.81, 17.977], [2.069, 10.408, 23.936], [5.569, 5.16, 23.934], [5.569, 2.435, 24.13], [4.157, 1.508, 22.338], [5.569, 3.906, 25.517], [7.318, 6.571, 24.417], [0.261, 1.2, 22.376], [3.296, 4.187, 21.492], [0.689, 6.615, 22.232], [2.069, 2.434, 24.128], [4.321, 2.154, 14.724], [3.818, 2.759, 25.943], [3.818, 1.32, 24.419], [8.868, 2.244, 21.419], [7.319, 8.008, 25.944], [2.067, 5.16, 23.934], [2.069, 9.156, 25.518], [5.589, 1.587, 20.33], [4.314, 9.112, 21.535], [0.317, 6.57, 24.416], [5.569, 9.156, 25.519], [0.317, 1.32, 24.418], [2.068, 7.686, 24.126], [3.818, 10.45, 25.894], [5.093, 4.023, 19.826], [5.972, 2.468, 17.301], [0.28, 7.015, 18.939], [9.598, 8.615, 19.544], [7.317, 1.32, 24.419], [3.818, 6.571, 24.416], [8.674, 7.938, 21.329], [0.839, 9.9, 15.479], [3.718, 6.806, 22.302], [0.498, 10.485, 21.471], [4.662, 6.775, 19.837], [8.118, 6.124, 19.076], [7.13, 2.131, 14.758], [0.562, 5.267, 17.531], [5.712, 10.443, 15.908], [1.157, 2.85, 16.44], [10.255, 3.63, 21.712], [7.005, 9.111, 21.327], [3.292, 7.169, 16.137], [5.818, 2.754, 15.562], [5.342, 8.134, 17.373], [0.965, 10.255, 17.963], [9.488, 1.087, 16.81], [7.417, 8.333, 15.546], [7.55, 4.749, 18.763], [3.06, 2.756, 13.822], [10.49, 9.115, 22.001], [1.262, 9.291, 16.823], [8.846, 6.66, 17.87], [6.513, 9.164, 16.686], [1.223, 3.729, 17.947], [2.862, 4.157, 14.18], [2.928, 3.611, 18.293], [7.185, 7.13, 19.766], [5.851, 4.403, 15.357], [9.624, 2.34, 14.115], [1.464, 5.184, 19.858], [2.005, 1.705, 14.124], [0.609, 7.947, 17.136]]}, "structure_after_r2SCAN": {"cell_angstrom": [10.5, 10.5, 31.0], "elements": "O Si Si O O O Si O O O O Si O Si Si O Si Si O O O Si Si O O O O O O O O O Si O O O Si Si O O O Si O O O O Si O Si O Si O O O O Si O O Si Si O O Si Si O O Si O Si O O O Hf O O Hf O O Hf O O O Hf Hf Hf O O Hf O O Hf O O Hf O O O Hf O O O O O O Hf Hf O O O O O O O O O O O Hf Hf O O O O O O Hf Hf O O Hf O O Hf Hf Hf O O O O Hf O Hf Hf Hf O O P O P O O O O O O Tc Tc O O O O O P O P O Tc Tc O O O O O O O O", "tags": "11011110011110101111101110110111100101000000001100000110011111001001000012212211222112212211122211111112211121121222122111212212221122222111122111111111111111111111111111111111", "positions_angstrom": [[1.525, 2.518, 9.419], [1.834, 8.117, 9.177], [0.545, 3.571, 8.655], [0.419, 2.299, 11.924], [10.334, 4.394, 9.842], [8.289, 2.565, 11.551], [5.071, 2.438, 11.594], [4.433, 6.752, 5.068], [5.133, 9.379, 5.564], [8.402, 9.618, 10.358], [4.859, 5.493, 9.306], [9.617, 5.607, 10.617], [9.07, 0.396, 12.631], [8.955, 9.348, 6.704], [5.592, 10.088, 11.869], [5.259, 4.156, 5.124], [0.341, 7.908, 11.645], [8.436, 9.563, 11.979], [1.66, 8.608, 12.294], [5.085, 2.027, 9.987], [8.422, 5.138, 11.629], [8.358, 6.497, 7.958], [2.718, 9.534, 11.456], [6.009, 3.734, 11.886], [3.642, 2.844, 12.299], [4.256, 7.725, 7.505], [8.938, 6.55, 9.473], [0.228, 6.298, 11.575], [6.817, 6.023, 7.882], [5.652, 1.138, 12.369], [9.467, 8.379, 12.353], [6.893, 9.324, 12.471], [5.89, 0.775, 9.207], [9.848, 2.943, 7.68], [9.446, 10.3, 7.918], [4.117, 9.539, 12.279], [4.066, 5.213, 5.502], [0.992, 1.549, 10.615], [5.896, 3.523, 7.534], [5.955, 1.586, 5.609], [10.474, 4.151, 5.391], [6.244, 3.152, 5.988], [1.408, 8.662, 7.741], [2.59, 8.597, 5.501], [10.284, 9.016, 5.779], [8.441, 7.936, 7.278], [7.473, 3.904, 11.211], [10.13, 0.948, 10.002], [6.064, 0.06, 6.222], [7.864, 3.404, 5.802], [1.165, 8.214, 6.208], [2.559, 4.74, 5.054], [1.379, 4.453, 7.557], [7.48, 1.144, 9.083], [2.111, 0.514, 11.146], [1.242, 4.994, 6.006], [0.971, 6.608, 6.037], [2.456, 6.614, 9.038], [9.437, 1.965, 12.514], [8.848, 0.278, 9.324], [5.666, 10.051, 10.246], [7.181, 4.097, 9.636], [9.262, 3.897, 6.466], [3.867, 6.323, 8.295], [2.983, 8.935, 9.971], [5.434, 0.229, 7.722], [4.122, 8.143, 5.907], [0.488, 8.294, 10.062], [6.134, 4.733, 8.595], [9.126, 5.378, 7.108], [7.634, 10.082, 6.065], [3.843, 5.244, 7.101], [6.078, 1.763, 21.732], [5.935, 9.39, 24.101], [5.933, 12.113, 23.907], [0.341, 2.514, 15.386], [9.434, 9.389, 24.099], [7.686, 6.903, 25.862], [9.64, 1.654, 18.65], [8.687, 3.336, 19.533], [9.437, 12.112, 23.908], [0.684, 4.462, 25.912], [9.434, 5.61, 25.489], [1.736, 6.502, 21.846], [3.9, 6.722, 19.425], [4.183, 6.904, 25.862], [9.432, 4.139, 24.099], [2.675, 10.004, 21.794], [4.183, 9.712, 25.914], [7.684, 4.462, 25.917], [5.919, 9.068, 21.36], [2.159, 9.572, 19.996], [3.175, 10.578, 16.368], [9.436, 10.859, 25.491], [0.685, 9.711, 25.914], [0.685, 12.154, 25.864], [5.162, 8.704, 15.079], [5.449, 4.766, 21.598], [7.676, 8.398, 22.272], [2.587, 8.213, 15.112], [7.753, 2.898, 22.318], [2.456, 12.042, 21.236], [0.438, 4.612, 18.811], [0.683, 6.904, 25.862], [2.435, 5.609, 25.488], [7.117, 4.558, 19.106], [7.542, 5.164, 21.122], [3.918, 7.712, 17.413], [7.684, 12.152, 25.864], [10.804, 2.307, 20.148], [9.608, 7.767, 20.255], [9.436, 6.863, 23.904], [7.656, 11.497, 18.365], [2.435, 12.112, 23.907], [5.935, 6.864, 23.906], [5.935, 4.138, 24.102], [4.571, 3.152, 22.29], [5.935, 5.61, 25.489], [7.684, 8.274, 24.388], [0.539, 2.916, 22.326], [3.683, 5.832, 21.369], [0.997, 8.35, 22.198], [2.435, 4.138, 24.099], [4.482, 3.275, 14.669], [4.184, 4.462, 25.915], [4.184, 3.023, 24.39], [9.23, 4.031, 21.45], [7.685, 9.711, 25.916], [2.433, 6.863, 23.906], [2.435, 10.859, 25.49], [6.041, 3.175, 20.274], [4.766, 10.754, 21.395], [0.683, 8.274, 24.388], [5.935, 10.86, 25.491], [0.683, 3.023, 24.389], [2.434, 9.39, 24.098], [4.184, 12.153, 25.865], [5.382, 5.435, 19.594], [6.338, 4.238, 17.157], [0.678, 8.641, 19.051], [9.918, 10.302, 19.59], [7.683, 3.024, 24.39], [4.184, 8.274, 24.388], [9.111, 9.591, 21.459], [0.915, 11.05, 15.347], [4.077, 8.531, 22.297], [0.977, 12.257, 21.416], [4.958, 8.213, 19.878], [8.481, 7.79, 19.097], [7.306, 3.875, 14.553], [0.896, 6.923, 17.385], [6.085, 12.388, 16.155], [0.972, 4.42, 16.127], [10.697, 5.373, 21.654], [7.47, 10.765, 21.385], [3.819, 8.797, 16.059], [5.917, 4.151, 15.438], [5.525, 9.957, 17.35], [1.324, 11.916, 17.621], [9.536, 2.408, 16.855], [7.79, 10.268, 15.802], [7.963, 6.389, 18.749], [3.227, 3.613, 13.641], [10.929, 10.891, 21.927], [1.615, 10.755, 16.683], [9.254, 8.336, 17.921], [6.787, 11.019, 16.903], [1.343, 5.296, 17.588], [3.093, 5.063, 13.491], [3.042, 5.182, 17.947], [7.469, 8.748, 19.72], [5.48, 5.722, 15.082], [9.518, 2.586, 13.987], [1.885, 6.999, 19.844], [2.1, 2.809, 14.263], [1.207, 9.413, 17.25]]}, "run_times": ["melt and quench of 2 cells with the learned potential PET-MAD, 64 runs (176 atoms): 3,109 to 8,227 s each on 4 vCPUs (AMD EPYC, Intel Xeon).", "r²SCAN relaxation, 126 runs (176 atoms): 161 to 2,006 s each on 16 vCPUs (AMD EPYC, Intel Xeon).", "HSE06 single point, 3 runs (176 atoms): 823 to 1,023 s each on 16 vCPUs (AMD EPYC)."]}